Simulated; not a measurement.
{"material": "amorphous Ti₅₅La₂₁Hf₁₄Si₁₀ oxide", "family": "optical oxide films and glasses", "design": {"base": "Ti", "second": "La", "second_percent": 21, "third": "Hf", "third_percent": 14, "fourth": "Si", "fourth_percent": 10}, "nominal_atomic_percent": {"Hf": 4.84, "La": 7.25, "O": 65.46, "Si": 3.45, "Ti": 19.0}, "method": "One cell of this glass, which learned potentials quenched from the melt and DFT then relaxed. One cell's values scatter about the glass's. Springs kept the hot anions from pairing. So fast a quench leaves more disorder than a real glass has, and the composition may really crystallise or unmix. VASP then calculated the cells in r²SCAN+rVV10 at one k-point, without spin. A cell counts as relaxed if no force is over 0.15 eV/Å. A learned potential proposes how the ions follow a strain or a field, and directions in which it slides are pinned. That can leave one cell's modulus a fifth too high. The moduli are Voigt's averages, an upper bound. Neighbours are counted within 1.32 times the cation's usual distance to its three nearest anions, and their means are over the cations. The mean bond length averages each kind of bond's median. The formation energy is from the elements' crystals and molecules, whose runs had their own cutoff and k-meshes, with no correction. The electrons' responses are plain r²SCAN's. The spectrum is of independent electrons on a finer mesh, with the empty bands raised by HSE06's shift. Tauc's line is fitted where α is 30,000 to 200,000 per cm, and no gap is given where it ends well below the cells' lowest transitions. The index is at 633 nm, from ε∞ in a finite field, with that spectrum's dispersion.", "check_against_measurements": {"summary": "Against measurements on dense films and bulk glasses of oxides and oxynitrides, this method's mean error, and its root-mean-square error in a change, were: density 1% low and 5% (45 cases); Young's modulus 18% low and 21% (29 cases); index 1% high and 3% (34 cases); dielectric constant κ 3% low and 37% (76 cases); Tauc gap 13% low and 23% (31 cases, and 1 with no value). Over amorphous materials of all sorts, they were 1% high and 2% for 50 bond lengths, and 1% high and 13% for 53 coordination numbers. No formation energy or thermal conductivity was compared.", "properties": {"density": {"bar": "met", "least_change_taken_as_resolved": "12%"}, "Young's modulus": {"bar": "missed, with an error in a change of 21% (23% among films), against a bar of 11% and 64% for predicting no change", "least_change_taken_as_resolved": "26%"}, "refractive index": {"bar": "missed, with an error in a change of 4.1% among films, against a bar of 3.5% and 19% for predicting no change", "least_change_taken_as_resolved": "7%"}, "dielectric constant κ": {"bar": "missed, with an error in a change of 37% (45% among films), against a bar of 15% and 90% for predicting no change", "least_change_taken_as_resolved": "57%"}, "Tauc gap": {"bar": "missed, with an error in a change of 23%, against a bar of 9% and 39% for predicting no change", "least_change_taken_as_resolved": "26%"}, "mean bond length": {"bar": "missed, with an error in a change of 2.7% among films, against a bar of 2% and 22% for predicting no change", "least_change_taken_as_resolved": "4%"}, "mean coordination number": {"bar": "missed, with an error in a change of 13% (15% among films), against a bar of 10% and 69% for predicting no change", "least_change_taken_as_resolved": "17%"}}}, "atoms_in_the_cell": {"Hf": 4, "La": 8, "O": 66, "Si": 4, "Ti": 19}, "density_g_per_cm3": 5.037, "youngs_modulus_gpa": 106.804, "mean_coordination": 5.971, "mean_bond_length_angstrom": 2.118, "formation_energy_ev_per_atom": -3.465, "static_dielectric_constant": 20.688, "refractive_index": 2.132, "tauc_gap_ev": 4.412, "bulk_modulus_gpa": 96.661, "shear_modulus_gpa": 40.584, "electronic_dielectric_constant": 4.354, "hse06_gap_between_levels_at_gamma_ev": 4.205, "failures": [], "structure_from_the_learned_potential": {"cubic_cell_side_angstrom": 10.886, "positions_angstrom": {"Hf": [[3.002, 4.509, 8.394], [8.708, 1.021, 8.979], [8.234, 3.408, 6.8], [2.164, 0.059, 1.674]], "La": [[4.138, 6.599, 5.227], [5.321, 1.645, 9.297], [4.758, 3.01, 2.792], [3.241, 10.837, 5.695], [7.601, 8.821, 3.876], [1.226, 3.763, 5.533], [4.472, 8.418, 9.21], [7.792, 3.768, 0.056]], "O": [[5.729, 1.094, 1.714], [5.271, 10.338, 10.377], [10.479, 2.566, 3.928], [9.854, 10.789, 10.605], [9.989, 4.464, 6.994], [9.865, 2.474, 9.955], [9.168, 10.178, 7.883], [2.178, 9.056, 9.087], [6.741, 5.989, 0.139], [0.023, 0.417, 2.115], [6.4, 8.672, 1.59], [9.829, 5.379, 9.522], [7.369, 8.619, 7.152], [1.638, 4.678, 10.006], [2.829, 8.118, 6.612], [1.587, 3.087, 7.774], [9.307, 1.664, 7.028], [4.681, 3.505, 7.684], [7.555, 2.739, 8.654], [2.649, 4.674, 3.841], [7.51, 8.392, 9.83], [3.19, 2.722, 9.775], [5.416, 5.752, 2.801], [0.769, 6.376, 1.118], [0.741, 6.381, 7.746], [2.948, 1.983, 1.687], [5.318, 6.927, 7.398], [7.272, 4.984, 7.479], [5.062, 0.802, 4.271], [5.229, 8.51, 3.96], [3.179, 4.762, 1.316], [10.052, 8.489, 3.021], [9.338, 7.872, 0.741], [0.474, 0.395, 8.422], [1.467, 0.924, 10.672], [6.914, 6.663, 5.123], [8.264, 4.076, 4.788], [2.83, 5.17, 6.57], [7.013, 10.568, 5.611], [6.897, 0.226, 8.176], [0.953, 1.144, 5.786], [7.203, 3.844, 2.538], [0.287, 5.902, 3.535], [5.402, 3.698, 0.34], [8.063, 6.669, 2.739], [7.662, 1.487, 3.971], [4.371, 7.327, 0.641], [6.276, 2.235, 6.112], [0.994, 9.411, 0.765], [8.276, 10.23, 1.921], [3.261, 0.773, 7.995], [3.554, 2.486, 5.491], [9.502, 5.076, 1.285], [3.723, 9.791, 1.812], [5.362, 4.359, 5.033], [9.844, 10.72, 4.851], [9.039, 6.918, 7.568], [4.958, 9.775, 7.116], [0.484, 9.338, 6.553], [0.638, 3.321, 0.993], [10.6, 8.494, 9.171], [7.41, 1.09, 10.597], [9.086, 2.33, 1.598], [4.17, 5.722, 9.556], [2.957, 7.302, 3.106], [1.957, 0.109, 3.67]], "Si": [[4.849, 3.24, 6.094], [6.528, 10.011, 7.085], [10.151, 5.75, 7.966], [6.458, 1.062, 4.949]], "Ti": [[7.516, 7.554, 0.615], [6.996, 6.658, 6.953], [4.473, 8.261, 2.289], [4.83, 5.519, 0.324], [10.43, 1.694, 0.578], [8.637, 2.88, 3.386], [1.368, 8.167, 7.582], [0.198, 0.816, 4.027], [9.905, 9.579, 1.566], [2.414, 3.298, 0.466], [8.858, 8.53, 8.57], [1.9, 1.576, 8.735], [6.933, 5.398, 3.632], [10.031, 6.611, 2.296], [2.019, 5.842, 2.659], [6.525, 10.763, 0.831], [10.475, 0.09, 6.638], [0.1, 5.03, 0.066], [0.668, 9.924, 9.927]]}}, "structure_relaxed_by_dft": {"cubic_cell_side_angstrom": 10.877, "positions_angstrom": {"Hf": [[2.999, 4.513, 8.389], [8.684, 0.996, 8.982], [8.21, 3.391, 6.807], [2.156, 0.068, 1.668]], "La": [[4.151, 6.597, 5.213], [5.311, 1.65, 9.293], [4.746, 3.006, 2.799], [3.243, 10.808, 5.684], [7.624, 8.822, 3.876], [1.234, 3.758, 5.521], [4.469, 8.406, 9.202], [7.79, 3.754, 0.049]], "O": [[5.715, 1.092, 1.723], [5.262, 10.33, 10.366], [10.473, 2.564, 3.923], [9.842, 10.77, 10.587], [9.971, 4.442, 6.987], [9.855, 2.453, 9.929], [9.158, 10.155, 7.879], [2.169, 9.026, 9.031], [6.761, 5.976, 0.144], [0.032, 0.429, 2.1], [6.403, 8.692, 1.617], [9.813, 5.346, 9.525], [7.367, 8.603, 7.146], [1.647, 4.704, 10.006], [2.808, 8.135, 6.523], [1.588, 3.094, 7.776], [9.279, 1.643, 7.02], [4.672, 3.511, 7.673], [7.535, 2.727, 8.655], [2.662, 4.672, 3.833], [7.483, 8.403, 9.836], [3.176, 2.726, 9.772], [5.418, 5.772, 2.784], [0.77, 6.379, 1.141], [0.741, 6.354, 7.743], [2.922, 1.996, 1.677], [5.313, 6.923, 7.395], [7.258, 4.974, 7.476], [5.054, 0.802, 4.276], [5.231, 8.532, 3.957], [3.186, 4.803, 1.323], [10.06, 8.482, 3.012], [9.318, 7.852, 0.748], [0.48, 0.382, 8.395], [1.472, 0.862, 10.636], [6.892, 6.664, 5.124], [8.244, 4.07, 4.792], [2.838, 5.178, 6.564], [7.031, 10.566, 5.605], [6.884, 0.213, 8.175], [0.935, 1.135, 5.782], [7.198, 3.853, 2.535], [0.3, 5.909, 3.563], [5.379, 3.697, 0.347], [8.071, 6.653, 2.771], [7.653, 1.503, 3.951], [4.433, 7.35, 0.625], [6.268, 2.231, 6.11], [0.995, 9.39, 0.76], [8.287, 10.225, 1.911], [3.268, 0.787, 7.982], [3.537, 2.485, 5.484], [9.512, 5.06, 1.308], [3.718, 9.788, 1.81], [5.36, 4.35, 5.014], [9.818, 10.696, 4.836], [9.027, 6.895, 7.586], [4.956, 9.756, 7.089], [0.435, 9.302, 6.545], [0.643, 3.312, 0.96], [10.572, 8.468, 9.181], [7.391, 1.09, 10.601], [9.084, 2.335, 1.59], [4.172, 5.722, 9.562], [2.964, 7.312, 3.1], [1.944, 0.104, 3.667]], "Si": [[4.838, 3.237, 6.082], [6.527, 9.997, 7.069], [10.14, 5.721, 7.968], [6.461, 1.063, 4.936]], "Ti": [[7.497, 7.561, 0.624], [6.993, 6.651, 6.951], [4.479, 8.268, 2.298], [4.847, 5.527, 0.337], [10.42, 1.689, 0.573], [8.636, 2.899, 3.382], [1.367, 8.138, 7.527], [0.194, 0.808, 4.027], [9.909, 9.575, 1.546], [2.434, 3.348, 0.468], [8.849, 8.511, 8.578], [1.893, 1.57, 8.723], [6.921, 5.387, 3.64], [10.023, 6.613, 2.323], [2.01, 5.856, 2.675], [6.506, 10.748, 0.835], [10.439, 0.083, 6.623], [0.097, 5.034, 0.08], [0.686, 9.901, 9.903]]}}, "run_times": ["melt and quench on the learned potential PET-MAD-S 1.6 (with VASP's single points, to correct its pressure), 6 runs (99 to 101 atoms): 4,674 to 10,181 s each on 4 vCPUs (AMD EPYC, Intel Xeon).", "r²SCAN+rVV10 relaxation in VASP, 6 runs (99 to 101 atoms): 490 to 1,591 s each on 16 vCPUs (AMD EPYC, Intel Xeon).", "r²SCAN response to a field in VASP, 4 runs (99 to 101 atoms): 1,592 to 3,522 s each on 16 vCPUs (AMD EPYC, Intel Xeon).", "r²SCAN+rVV10 force constants in VASP, 4 runs (99 to 101 atoms): 937 to 5,832 s each on 16 vCPUs (AMD EPYC, Intel Xeon).", "r²SCAN+rVV10 elastic constants in VASP, 6 runs (99 to 101 atoms): 1,558 to 4,914 s each on 16 vCPUs (AMD EPYC).", "HSE06 levels in VASP, 4 runs (99 to 101 atoms): 293 to 477 s each on 16 vCPUs (AMD EPYC, Intel Xeon).", "r²SCAN optical spectrum in VASP, 4 runs (99 to 101 atoms): 846 to 1,413 s each on 16 vCPUs (AMD EPYC, Intel Xeon)."]}